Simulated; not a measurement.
{"formula": "BiAlBr6", "space_group": "P-1", "property": "dielectric response", "method": {"name": "r²SCAN perturbation theory for the field, and r²SCAN+rVV10 finite displacements for the vibrations, at 0 K", "program": "dft", "known_error": "In our tests of r²SCAN on salts of Pb or Bi, without spin–orbit coupling, the static permittivity was typically 17% from the measured one and up to 68% (12 crystals), and no electronic permittivity under 10 was compared with a measurement."}, "notes": ["The indices and the reflectance, at normal incidence, hold well below the gap and above the vibrations, and the polarisability is by Clausius and Mossotti's relation. A single permittivity is a mean over directions, and the single index and the reflectance follow from the mean electronic permittivity. The principal indices are listed lowest first, and the birefringence is their spread.", "Tensors have x along a and y in the plane of a and b, and a Born tensor is that of the atom at its site's listed position, with a row for each direction of the field. An element's sites are numbered in the structure's order.", "The listed frequencies are harmonic, at Γ and transverse, with each degenerate set given once. Stability away from Γ wasn't calculated.", "The remaining notes are on the crystal's structure and ground state.", "Without spin–orbit coupling, the gap in r²SCAN+rVV10 of a compound of Pb, Bi or Po can be far wider than the real one, as it is in PbTe and Bi₂Te₃.", "With spin–orbit coupling a gap in r²SCAN+rVV10 is usually too narrow, so it needn't be nearer the real one than the gap without."], "values": {"static_permittivity": 8.44, "electronic_permittivity": 3.86, "ionic_permittivity": 4.58, "refractive_index": 1.97, "principal_refractive_indices": [1.905, 1.943, 2.046], "birefringence": 0.141, "reflectance_below_the_gap": 0.106, "electronic_polarisability_Å3_per_formula_unit": 30.3, "static_permittivity_tensor": [[5.57, -0.99, -1.99], [-0.99, 7.51, 1.79], [-1.99, 1.79, 12.2]], "electronic_permittivity_tensor": [[3.67, -0.08, -0.1], [-0.08, 3.85, 0.15], [-0.1, 0.15, 4.08]], "born_charges_e": [{"site": "Bi", "mean": 3.89, "tensor": [[3.44, 0.02, -0.3], [-0.1, 3.81, 0.45], [-0.32, 0.34, 4.41]]}, {"site": "Al", "mean": 2.58, "tensor": [[1.66, -0.46, -0.31], [-0.15, 2.94, -0.06], [-0.08, 0.17, 3.13]]}, {"site": "Br1", "mean": -0.93, "tensor": [[-0.87, -0.04, -0.02], [-0.05, -0.61, -0.01], [-0.13, 0.05, -1.31]]}, {"site": "Br2", "mean": -1.24, "tensor": [[-0.85, 0.46, 0.21], [0.61, -0.85, -0.74], [0.28, -0.6, -2.02]]}, {"site": "Br3", "mean": -0.92, "tensor": [[-0.75, -0.65, 0.16], [-0.7, -1.58, 0.32], [0.07, 0.11, -0.43]]}, {"site": "Br4", "mean": -1.16, "tensor": [[-1.11, 0.76, 0.31], [0.58, -1.56, -0.55], [0.29, -0.71, -0.82]]}, {"site": "Br5", "mean": -1.1, "tensor": [[-0.63, -0.16, -0.08], [-0.2, -1.76, 0.57], [-0.09, 0.59, -0.92]]}, {"site": "Br6", "mean": -1.1, "tensor": [[-0.89, 0.06, 0.03], [0.01, -0.38, 0.02], [-0.02, 0.04, -2.04]]}], "infrared_active_frequencies_cm-1": [28, 40, 50, 57, 60, 66, 67, 70, 86, 89, 96, 109, 115, 130, 141, 153, 206, 210, 373, 378, 425], "permittivity_that_each_adds": [0.16, 0.49, 0.92, 0.5, 0.19, 0.13, 0.06, 0.16, 0.15, 0.23, 0.4, 0.07, 0.06, 0.06, 0.25, 0.23, 0.09, 0.06, 0.11, 0.16, 0.09], "other_optical_frequencies_cm-1": [27, 38, 41, 46, 48, 52, 57, 66, 68, 74, 78, 88, 92, 102, 108, 113, 126, 131, 161, 206, 211, 372, 377, 426], "highest_polar_longitudinal_frequency_cm-1": 442}, "structure": {"cell": {"a": 7.604, "b": 7.715, "c": 9.662, "alpha": 103.99, "beta": 102.38, "gamma": 100.58}, "sites": [["Bi", "2i", 0.0196, 0.1968, 0.2075], ["Al", "2i", 0.2253, 0.3198, 0.6563], ["Br", "2i", 0.0869, 0.7588, 0.4597], ["Br", "2i", 0.2033, 0.9328, 0.0936], ["Br", "2i", 0.2102, 0.469, 0.1444], ["Br", "2i", 0.3194, 0.6314, 0.7926], ["Br", "2i", 0.3186, 0.1559, 0.8154], ["Br", "2i", 0.3672, 0.2589, 0.464]], "relaxed_in": "r²SCAN+rVV10", "starting_structure": "a measured one from the Crystallography Open Database"}, "ground_state": {"method": "r²SCAN+rVV10", "program": "dft", "energy_above_hull_meV_per_atom": 1, "magnetic_order": "none"}, "notes_on_the_results": {"notes": ["Of the 4.58 that the ions add to the mean permittivity, 0.92 comes from the vibration at 50 cm⁻¹ (kinetic energy 67% Br and 32% Bi), 0.50 from that at 57 cm⁻¹ (78% Br and 19% Bi) and 0.49 from that at 40 cm⁻¹ (83% Br and 14% Bi). The lowest vibration that adds 0.1 or more is at 28 cm⁻¹ (89% Br), and adds 0.16. The polar vibrations' mean frequency, weighted by what each adds and taken over inverse squares, is 59 cm⁻¹.", "The lowest optical vibration's kinetic energy is 62% Br and 37% Bi, and the highest one's 83% Al and 17% Br.", "The structure's symmetry forbids piezoelectricity."]}, "run_times": {"this_property": ["r²SCAN+rVV10 finite-difference Γ-point phonons with their ground state (16 atoms, 18 k-points): 2.5 min on 16 vCPUs (AMD EPYC).", "r²SCAN DFPT permittivity and Born charges with their ground state (16 atoms, 18 k-points, further k-points of its own for the field's response): 40 s on 16 vCPUs (AMD EPYC).", "Together these used 51 vCPU-minutes."]}}